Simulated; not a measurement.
{"formula": "Ti5TaPt2", "space_group": "P-4m2", "property": "plasma frequency and Fermi velocity", "method": {"name": "r²SCAN", "program": "The DFT code and BoltzTraP2 26.3.1", "known_error": "In our tests on 28 metals, its plasma frequencies missed the measured ones by 13% in the median and were mostly too high, most of all in the magnets Fe and FeSn, at 1.7 and 2.6 times the measured."}, "notes": ["BoltzTraP2 interpolated the bands from 250 irreducible k-points. The sums over the Fermi surface are at 300 K, without spin–orbit coupling. The plasma frequency is Drude's, unscreened. All electrons are taken to have one mean free path λ, which isn't calculated. Correlations that make electrons heavier are left out.", "These are the figures of the magnetic order that is given, and can change much with that order."], "caution": "The crystal's structure or ground state is in some doubt; see the notes after the results.", "values": {"plasma_frequency_eV": 3.34, "rms_fermi_velocity_1e5_m_per_s": 3.08, "resistivity_times_mean_free_path_1e-16_ohm_m2": 14.6, "lowest_plasma_frequency_eV": 3.11, "highest_plasma_frequency_eV": 3.45, "resistivity_times_mean_free_path_along_best_axis_1e-16_ohm_m2": 13.9, "resistivity_times_mean_free_path_along_worst_axis_1e-16_ohm_m2": 16.3}, "structure": {"cell": {"a": 5.062, "c": 5.031}, "sites": [["Ti", "1a", 0, 0, 0], ["Ti", "4k", 0.2495, 0.5, 0.2464], ["Ta", "1d", 0, 0, 0.5], ["Pt", "2g", 0, 0.5, 0.7479]], "relaxed_in": "r²SCAN", "starting_structure": "a calculated one from the Open Quantum Materials Database"}, "ground_state": {"method": "r²SCAN", "program": "dft", "energy_above_hull_meV_per_atom": 0, "magnetic_order": "antiferromagnetic"}, "notes_on_the_results": {"notes": ["The plasma frequency is 3.45 eV in the ab plane and 3.11 along c, with a root mean square of 3.34. On their own k-mesh, these sums have 0.73 states per eV and atom at the Fermi level.", "The resistivity times λ is 13.9 × 10⁻¹⁶ Ω m² in the ab plane and 16.3 along c, with a harmonic mean of 14.6.", "The remaining notes are on the crystal's structure and ground state.", "DFT often gives a metal weak moments that the real one lacks, so this one's may not be real."]}, "run_times": {"this_property": ["r²SCAN single point with band energies, 3 runs (8 atoms, 686 k-points, spin-polarised): from 37 s (bands at 112 k-points) to 83 s (bands at 320 k-points) on 16 vCPUs (AMD EPYC), summing to 2.9 min.", "BoltzTraP2, band interpolation and Boltzmann transport, 2 runs (8 atoms): 6 s (14 bands, 112 irreducible k-points) and 6 s (16 bands, 250 irreducible k-points) on 4 vCPUs (AMD EPYC).", "Together these used 47 vCPU-minutes."]}}